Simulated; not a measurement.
{"formula": "Ba2Ag2AsP", "space_group": "P-6m2", "property": "dielectric response", "method": {"name": "r²SCAN perturbation theory for the field, and r²SCAN+rVV10 finite displacements for the vibrations, at 0 K", "program": "dft"}, "notes": ["In our tests on crystals that have gaps under 1.5 eV and no Pb or Bi, the electronic permittivity was up to 40% off.", "The indices and the reflectance, at normal incidence, hold well below the gap and above the vibrations, and the polarisability is by Clausius and Mossotti's relation. A single permittivity is a mean over directions, and the single index and the reflectance follow from the mean electronic permittivity. The principal indices are listed lowest first, and the birefringence is their spread.", "Tensors have x along a and y in the plane of a and b, and a Born tensor is that of the atom at its site's listed position, with a row for each direction of the field. An element's sites are numbered in the structure's order.", "The listed frequencies are harmonic, at Γ and transverse, with each degenerate set given once. Stability away from Γ wasn't calculated.", "The static permittivity is for a cell that keeps its shape, so it leaves out any part from a piezoelectric strain."], "caution": "Some of these results are doubtful; see the notes after them.", "values": {"static_permittivity": 21.6, "electronic_permittivity": 11.6, "ionic_permittivity": 10.1, "refractive_index": 3.4, "principal_refractive_indices": [2.836, 3.652, 3.652], "birefringence": 0.816, "reflectance_below_the_gap": 0.298, "electronic_polarisability_Å3_per_formula_unit": 29.6, "static_permittivity_tensor": [[21.3, 0, 0], [0, 21.3, 0], [0, 0, 22.2]], "electronic_permittivity_tensor": [[13.3, 0, 0], [0, 13.3, 0], [0, 0, 8.04]], "born_charges_e": [{"site": "Ba", "mean": 2.67, "tensor": [[2.44, 0, 0], [0, 2.44, 0], [0, 0, 3.14]]}, {"site": "Ag1", "mean": 0.67, "tensor": [[1.12, 0, 0], [0, 1.12, 0], [0, 0, -0.23]]}, {"site": "Ag2", "mean": 0.64, "tensor": [[1.13, 0, 0], [0, 1.13, 0], [0, 0, -0.32]]}, {"site": "As", "mean": -3.27, "tensor": [[-3.51, 0, 0], [0, -3.51, 0], [0, 0, -2.8]]}, {"site": "P", "mean": -3.39, "tensor": [[-3.62, 0, 0], [0, -3.62, 0], [0, 0, -2.93]]}], "infrared_active_frequencies_cm-1": [71, 80, 86, 97, 110, 158, 175, 203], "permittivity_that_each_adds": [0.11, 1.13, 1.16, 1.72, 1.73, 0.71, 1.64, 1.85], "other_optical_frequencies_cm-1": [71, 129], "highest_polar_longitudinal_frequency_cm-1": 231}, "structure": {"cell": {"a": 4.548, "c": 8.881}, "sites": [["Ba", "2g", 0, 0, 0.2468], ["Ag", "1c", "1/3", "2/3", 0], ["Ag", "1f", "2/3", "1/3", 0.5], ["As", "1d", "1/3", "2/3", 0.5], ["P", "1e", "2/3", "1/3", 0]], "relaxed_in": "r²SCAN+rVV10", "starting_structure": "a calculated one from the Open Quantum Materials Database"}, "ground_state": {"method": "r²SCAN+rVV10", "program": "dft", "energy_above_hull_meV_per_atom": 4, "magnetic_order": "none"}, "notes_on_the_results": {"notes": ["The least direct gap is only 0.58 eV in r²SCAN+rVV10, whose gaps are usually too narrow, so the electronic permittivity and the figures that grow with it may be too large. In our tests r²SCAN's ε∞ was 7% above measurement in GaAs, but 29% in Cu₂O, whose band edge has d states.", "Of the 10.1 that the ions add to the mean permittivity, 1.85 comes from the vibration at 203 cm⁻¹ (kinetic energy 87% P and 11% Ag), 1.73 from that at 110 cm⁻¹ (53% Ba, 36% Ag and 11% As) and 1.72 from that at 97 cm⁻¹ (52% Ba and 42% Ag). The lowest vibration that adds 0.1 or more is at 71 cm⁻¹ (78% Ag and 16% As), and adds 0.11. The polar vibrations' mean frequency, weighted by what each adds and taken over inverse squares, is 112 cm⁻¹.", "The lowest optical vibration's kinetic energy is 100% Ba, and the highest one's 87% P and 11% Ag.", "The remaining notes are on the crystal's structure and ground state.", "In r²SCAN+rVV10, a gap as narrow as this crystal's is often half the real one, or less."], "on_the_method": {"known_error": "In our tests against measurements, in r²SCAN, electronic permittivities over 5, in transition metals' compounds, were typically 16% too high (12 crystals), and static ones from 20 to 40 were 16% off (20, mostly measured at room temperature)."}}, "run_times": {"this_property": ["r²SCAN+rVV10 finite-difference Γ-point phonons with their ground state (6 atoms, 320 k-points): 46 s on 16 vCPUs (AMD EPYC).", "r²SCAN DFPT permittivity and Born charges with their ground state (6 atoms, 320 k-points, further k-points of its own for the field's response): 43 s on 16 vCPUs (AMD EPYC).", "Together these used 24 vCPU-minutes."]}}